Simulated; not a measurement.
{"what": "Modifying a surface, as before an etch: added HF, on hydroxylated monoclinic HfO₂(-111), with 2.3 terminal OH and 2.3 bridging OH per nm²", "coverage": "2 HF molecules in the cell, which is 1.5 per nm², or 2/3 for each (1×1) cell of the unreconstructed face", "series": "The coverage changes, through 1, 2, 4, 6 and 8 in the cell.", "method": "Plane-wave PAW DFT in our DFT code, with a smooth cutoff centred on 570 eV, a Γ-centred 2×2 mesh, a dipole correction, and Gaussian smearing of 0.02 eV, extrapolated to zero. Slabs and gases were relaxed in r²SCAN+rVV10. RPBE, rev-vdW-DF2 and HSE06 are single points on the r²SCAN+rVV10 structures and lattice, and of those only rev-vdW-DF2 has dispersion. The cell keeps the untreated lattice, so a modified layer can be strained. Energies have no zero-point, thermal or spin–orbit terms, and none is a barrier. Each slab's energy had a search for lower electronic states, spin-polarised ones included (a lighter one in HSE06). Each gas is the lowest of a few shapes, in each functional's own lowest spin, which needn't be the measured ground state.", "starting_surface": "Hf₃₆H₁₂O₇₈, over 131.0 Å². The slab was cut from the bulk crystal, with 3 trilayers, of which the lowest is held. Water was split on it, at places that were sought with the learned potential PET-MAD and ranked in r²SCAN+rVV10. Its back has the same ending, which is held too. A terminal OH can lean over to bridge two Hf at almost no change of energy, so an adsorbate can move it. On the like face of ZrO₂ every OH is bridging.", "search": "Basin hopping with short anneals, on the learned potentials PET-MAD-XS and PET-MAD-S (1.6), which have no spin, tried 3,953 structures, with the added atoms on the surface, in its bonds and beneath it. The lowest structures on like materials, at a lower coverage (repeated at other sites) and with other added elements were also tried here, first on a learned potential. The surface's own atoms could move, but none was added or lost. A structure didn't count if a molecule had come off (but for a hydride that hydrogen bonds hold), if two like added atoms had bonded, if one lay among the held atoms, or if it stood over 6 Å above the starting top. DFT calculated 16 of them and relaxed 12, with PET-MAD-S choosing the optimiser's steps. The lowest in this cell needn't be the real surface's form, nor one that it can reach.", "known_errors": "This surface's values haven't been checked against measurements. On elemental metals, r²SCAN+rVV10 overbound 14 measured adatoms by a mean 12% of their bonds (0.41 eV), and RPBE erred by 5%. Against nine measured enthalpies of reactions among main-group gases, the bare electronic energies were off by a mean 2% (0.16 eV) in r²SCAN+rVV10, 8% in RPBE, 5% in rev-vdW-DF2 and 2% in HSE06. Against four of tungsten's fluorides, which also lack spin–orbit coupling, r²SCAN+rVV10 overbound by a mean 7% (0.9 eV). Removal energies haven't been checked against measurements, and aren't etch rates. They can jump by several eV between coverages, with how well the hole heals. Of about 1,600 whose remaining atoms another calculation also reached, a fifth were over 10% lower with the rest in its lowest known form. RPBE's removal energies can be far below the others'. In one test each on Si, TiN and HfO₂, relaxing the slabs in RPBE at its own volume raised them by 1, 5 and 19% (up to 0.65 eV), which closed under a fifth of that difference. A second search, twice as hard and from another seed, ended over 0.05 eV a cell above or below the first in 3 of 78 plain overlayers, and in 33 of 76 rebuilt layers. Those 33 differed by a median 3% of the mean reaction energy (0.04 eV), and four by over 10%. On the same structures and one k-point, VASP differed from our DFT code by a mean 0.7% in both 173 reaction energies (0.01 eV) and 100 removal energies (0.03 eV).", "lowest_structure_in_r²SCAN+rVV10": "The added atoms lie on the surface, and break none of its back bonds. Still whole: 0 of the 2 HF. Formed, and still on the surface: 2 H₂O (2 bonded to an atom of the surface).", "reaction_energies_eV (negative is downhill)": [{"reaction": "HF(g) → HF(surface, split or whole)", "mean_from_the_starting_surface": {"r²SCAN+rVV10": -1.92, "RPBE": -1.3, "rev-vdW-DF2": -1.71, "HSE06": -1.67}, "methods_on_its_sign": "they agree", "mean_from_1_to_2_in_the_cell": {"r²SCAN+rVV10": -1.81, "RPBE": -1.09, "rev-vdW-DF2": -1.59, "HSE06": -1.53}}], "taking_off_an_atom": {"about": "The energy to take one atom of the surface into the gas, alone or with ligands from within 5 Å. PET-MAD-S ranked up to 12 unlike atoms that have enough within that reach, mostly with only their own and the nearest others, and DFT relaxed what the easiest of those left behind. That had no further search, so each value is an upper bound on its reaction's energy in this cell. A lone atom was taken from a modified site. Bonds and moves are net changes, since a like atom can drop into the hole. Only these products were tried.", "from_this_surface": [{"leaves_as": "H₂O(g)", "its_unpaired_electrons_in_r²SCAN+rVV10": 0, "energy_eV": {"r²SCAN+rVV10": 1.33, "RPBE": 0.55, "rev-vdW-DF2": 1.14, "HSE06": 0.98}, "methods_on_the_sign": "they agree", "bonds_cut": {"Hf–O": 1}, "its_ligands": "It had 2 of its 2 ligands already.", "atoms_tried": 12, "largest_move_of_the_rest_Å": 0.5}]}, "the_modified_layer": {"about": "All in r²SCAN+rVV10, as means over each group. For the surface's own atoms, two numbers are the values before and after the modification. Bonds are judged by distance. A back bond joins two of the starting surface's atoms, other than H and terminal groups, and counts as broken once it's 25% longer or another atom has gone into it. ICOHP (more negative for a stronger covalent bond, and not a bond energy) and the bond order ICOBI come from our DFT code's own, still provisional projection, and compare only between bonds of the same elements. Bader's charges are left out where their basins are in doubt. Löwdin's depend on the projection, and show only trends.", "added_atoms": [{"atoms": "2 F, bonded to 1 Hf", "height_over_those_Å": 1.93, "Bader_charge_e": -0.76, "Löwdin_charge_e": -0.51, "F–Hf": {"length_Å": 2.007, "ICOHP_eV": -5.48, "ICOBI": 0.61}}, {"atoms": "2 H, bonded to 1 O", "height_over_those_Å": 0.27, "Bader_charge_e": 0.63, "Löwdin_charge_e": 0.41, "H–O": {"length_Å": 0.999, "range_Å": [0.96, 1.04], "ICOHP_eV": -8.64, "ICOBI": 0.7}}], "lowest_and_highest_added_atom_over_the_starting_top_Å": [-0.26, -0.1], "mean_distance_to_the_nearest_like_added_atom_Å": {"H": 6.66, "F": 6.82}, "the_surface's_atoms": [{"atoms": "2 Hf, bonded to 1 F of the added atoms", "rise_Å": 0.22, "Bader_charge_e": [2.72, 2.78], "change_of_Löwdin_charge_e": 0.03, "back_bonds_an_atom": {"before": 6.0, "kept": 6.0}, "kept_back_bonds": {"to": "O", "length_Å": [2.113, 2.17], "ICOHP_eV": [-4.87, -4.22], "ICOBI": [0.6, 0.504]}}, {"atoms": "2 O, bonded to 1 H of the added atoms", "rise_Å": 0.11, "Bader_charge_e": [-1.25, -1.27], "change_of_Löwdin_charge_e": 0.1}], "broken_back_bonds_in_the_cell": 0}, "levels_eV": {"about": "The edges are the highest filled and lowest empty levels on the mesh, from the vacuum over the top face. The whole slab's are often states of its untreated back. They are a thin slab's, which may be surface states, and aren't the bulk's ionisation energy or electron affinity.", "edges": {"r²SCAN+rVV10": {"before": {"whole_slab": [-7.01, -2.14]}, "after": {"whole_slab": [-6.68, -1.86]}}, "HSE06": {"before": {"whole_slab": [-7.74, -1.76]}, "after": {"whole_slab": [-7.42, -1.48]}}}, "rise_of_the_vacuum_level_over_the_held_atoms'_potential": {"r²SCAN+rVV10": -0.28, "RPBE": -0.27, "rev-vdW-DF2": -0.29, "HSE06": -0.26}}, "other_structures": {"others_that_r²SCAN+rVV10_relaxed_to_within_0.01_to_0.2_eV_a_cell": 6, "some_with_other_sites_or_bonds (which needn't be the next lowest)": [{"r²SCAN+rVV10_energy_above_this_one_eV_a_cell": 0.11, "added_atoms": "2 F bonded to 1 Hf; 2 H bonded to 1 O. Broken bonds of the surface's own: 1."}]}, "structure": {"about": "Relaxed in r²SCAN+rVV10, in Cartesian Å, and without its 81 deepest atoms.", "cell": [[11.87, 0.0, 0.0], [-4.945, 11.033, 0.0], [0.0, 0.0, 31.0]], "added": ["F 10.12 3.37 13.19", "H 7.15 3.21 13.18", "F 4.39 7.06 13.17", "H 1.04 6.55 13.03"], "others": ["H -0.88 6.99 13.70", "H 2.73 6.44 13.21", "H 8.68 2.78 13.17", "H 7.00 6.38 13.00", "H 0.52 2.41 12.99", "O -0.32 7.18 12.94", "O 7.76 2.52 12.89", "O 1.92 6.07 12.79", "H 0.52 9.02 12.60", "O 0.88 9.79 12.12", "O 6.73 6.22 12.10", "O 0.53 2.67 12.06", "O -2.38 5.39 11.55", "O 3.26 1.66 11.55", "O 3.89 9.10 11.50", "O -1.80 9.10 11.49", "O 9.59 1.48 11.34", "O 4.00 5.16 11.29", "Hf 4.96 7.19 11.28", "Hf -1.27 3.55 11.23", "O 6.36 8.79 11.17", "O 5.70 1.40 11.12", "Hf -0.63 10.86 11.07", "Hf -1.12 6.93 10.98", "O 0.27 0.11 10.96", "O 0.04 5.10 10.94", "Hf 5.15 10.59 10.83", "Hf 4.48 3.22 10.80", "O 6.48 3.78 10.79", "Hf 7.63 1.97 10.71", "Hf 2.00 5.64 10.67", "O 0.86 7.50 10.60", "Hf -3.64 9.35 10.58", "Hf 7.74 5.38 10.46", "Hf 2.12 9.07 10.46", "Hf 1.47 1.72 10.45", "O -3.16 7.38 10.09", "O 3.03 11.03 10.05", "O 2.39 3.66 10.04", "O 3.26 7.24 9.94", "O 8.86 3.55 9.93", "O -2.38 10.96 9.83", "O 6.03 6.35 9.64", "O -0.28 2.58 9.62", "O 0.39 10.09 9.55"]}, "beyond_DFT": {"method": "The RPA is exact exchange and the random-phase approximation's correlation on PBEsol's orbitals, in our DFT code, as single points without spin on the r²SCAN+rVV10 structures, and rSE adds renormalised single excitations. The slabs have one shifted k-point, or 2×2 where that needed a large correction, and 10 Å or more of vacuum, and the response a cutoff of 200 eV, with our DFT code's own corrections for the mesh and that cutoff. A 2×2 mesh moved three such energies by at most 2%, and six with large corrections by 1 to 22% (about 0.02 eV at most). 400 eV moved three on Si(100) by about 1%. These values haven't been checked against measurements.", "k_mesh": "1×1", "reaction": "HF(g) → HF(surface, split or whole)", "mean_from_the_starting_surface_eV": {"RPA": -1.7, "RPA+rSE": -1.83}, "doubts": ["rSE may overbind on a metal with an empty d shell: against 13 measured adsorptions on TiO₂ it did so by a mean 29% (0.23 eV), where the plain RPA erred by 8%."]}, "run_times": ["r²SCAN+rVV10 relaxation of the starting surface in our DFT code, with other functionals' single points (126 atoms): 916 s on 16 vCPUs (AMD EPYC).", "r²SCAN+rVV10 relaxations of a gas in our DFT code, with other functionals' single points, 2 runs (2 to 3 atoms): 800 to 1,851 s each on 8 vCPUs (AMD EPYC).", "relaxations with the treatment undone, on the learned potential PET-MAD-S (1.6): 49 s on 16 vCPUs (Intel Xeon).", "HSE06 single points in our DFT code, from r²SCAN+rVV10's states (126 atoms): 82 s on one H100.", "basin hopping on the learned potentials PET-MAD-XS and PET-MAD-S (1.6), 2 runs (130 atoms): 2,484 to 2,684 s each on 16 vCPUs (AMD EPYC).", "r²SCAN+rVV10 relaxations of a coverage's candidates in our DFT code, with other functionals' single points (130 atoms): 6,364 s on 16 vCPUs (Intel Xeon).", "relaxations with a learned potential, and not DFT, 3 runs (130 atoms): 2 s each on one shared H100.", "r²SCAN+rVV10 relaxations of the surfaces that products leave behind, in our DFT code, with other functionals' single points (127 atoms): 1,384 s on 16 vCPUs (AMD EPYC).", "HSE06 single points in our DFT code, from r²SCAN+rVV10's states (130 atoms): 110 s on one H200.", "the RPA on PBEsol's orbitals, in our DFT code, 3 runs (2 to 130 atoms): 10 to 69 s each on one H200."]}